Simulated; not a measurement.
{"formula": "Pb5Zr4TiO15", "space_group": "Cm", "property": "effective masses", "method": {"name": "r²SCAN without spin–orbit coupling or phonons, as the bare bands' conductivity masses, averaged over each edge's carriers at 300 K", "program": "The DFT code and BoltzTraP2 26.3.1"}, "notes": ["A carrier's mass is the harmonic mean over directions.", "The distance to the next band is the least at one k-point, among the states within 0.1 eV of the edge.", "A density-of-states mass gives the effective density of states at 300 K, and can lie under the conductivity mass where a band isn't parabolic.", "Spin–orbit coupling on its heavy atoms can change the masses markedly.", "The calculated cell is nearly 5 copies of a smaller one. That folds the bands, so the next band can be the same one, brought from another wavevector.", "The remaining notes are on the crystal's structure and ground state.", "In a wide-gap oxide of Ti, V, Nb, Ta, Mo or W, the gap in r²SCAN is typically 0 to 15% below the measured edge of absorption, by our tests.", "With spin–orbit coupling a gap in r²SCAN is usually too narrow, so it needn't be nearer the real one than the gap without."], "caution": "Some of these results are doubtful; see the notes after them.", "structure": {"cell": {"a": 5.959, "b": 5.865, "c": 20.567, "beta": 90.74}, "sites": [["Pb", "2a", 0, 0, 0], ["Pb", "2a", 0.0004, 0, 0.204], ["Pb", "2a", -0.0019, 0, 0.7963], ["Pb", "2a", -0.0017, 0, 0.408], ["Pb", "2a", 0.9945, 0, 0.5936], ["Zr", "2a", 0.4425, 0, 0.704], ["Zr", "2a", 0.4457, 0, 0.315], ["Zr", "2a", 0.4443, 0, 0.9077], ["Zr", "2a", 0.4455, 0, 0.1115], ["Ti", "2a", 0.468, 0, 0.5099], ["O", "2a", 0.3956, 0, 0.6049], ["O", "2a", 0.4003, 0, 0.0126], ["O", "2a", 0.4, 0, 0.421], ["O", "2a", 0.3993, 0, 0.8088], ["O", "2a", 0.402, 0, 0.2165], ["O", "4b", 0.1554, 0.2525, 0.5147], ["O", "4b", 0.1613, 0.2368, 0.7122], ["O", "4b", 0.1637, 0.2364, 0.1196], ["O", "4b", 0.1655, 0.2375, 0.3231], ["O", "4b", 0.1624, 0.2363, 0.9157]], "relaxed_in": "r²SCAN", "starting_structure": "a calculated one from the Materials Project"}, "values": {"electron_mass_mₑ": 3.2, "electron_masses_by_direction_mₑ": {"along c": 3.0, "along b": 3.0, "normal to the bc plane": 3.6}, "electron_density_of_states_mass_mₑ": 2.2, "effective_density_of_conduction_states_at_300_K_per_cm3": 8.4e+19, "distance_to_the_next_conduction_band_eV": 0.24, "hole_mass_mₑ": 1.0, "hole_masses_by_direction_mₑ": {"at 9° from the normal to the ab plane": 0.64, "at 9° from a": 1.4, "along b": 1.5}, "hole_density_of_states_mass_mₑ": 1.3, "effective_density_of_valence_states_at_300_K_per_cm3": 3.6e+19, "distance_to_the_next_valence_band_eV": 0.12}, "ground_state": {"method": "r²SCAN", "program": "dft", "energy_above_hull_meV_per_atom": 34, "magnetic_order": "none"}, "notes_on_the_results": {"on_the_method": {"known_error": "We have no test on bands as narrow as its electrons', whose masses depend strongly on the functional, and whose real carriers often hop as small polarons."}}, "run_times": {"this_property": ["r²SCAN single point with band energies, 5 runs (25 atoms, 32 k-points): from 15 s (bands at 43 k-points) to 97 s (bands at 257 k-points) on 16 vCPUs (AMD EPYC), summing to 5.4 min.", "BoltzTraP2, band interpolation and Boltzmann transport (25 atoms, 8 bands, 542 irreducible k-points): 5 s on 4 vCPUs (AMD EPYC).", "Together these used 86 vCPU-minutes."]}}